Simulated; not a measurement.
{"layers_of": "CH3C", "formula": "C2H3", "series": "Only the coverage changes.", "face": "β-Mo₂N(001)", "about": "Part of a network of reactions for the thermal atomic layer deposition of Mo2N on itself. The slab was cut from the crystal at rev-vdW-DF2's lattice (a = 4.244, c = 7.987 Å), and is 10.3 Å thick, with its lowest 67% of atoms held and Mo and N outermost. In rev-vdW-DF2 it had the lowest surface energy of 12 endings with the film's own formula, of 8 low-index faces that aren't polar, each in its smallest cell. In rev-vdW-DF2's tests of this slab with Cl, CO and an adatom, a finer k-mesh than the energies' moved an energy of adsorption by up to 0.03 eV (1.3%), a wider cell (where the site was the same) by 0.01 eV (0.4%), and more held layers by 0.01 eV (0.6%), where the percentages are of those energies' mean size. In rev-vdW-DF2 3.5% of the bulk crystal's phonon modes are imaginary, down to 125i cm⁻¹, so it may distort, though this slab didn't. By that functional's static energies this ending would take up more N wherever the film is stable, so a lone fragment here binds to a face that would probably be partly covered. Vibrations are taken on a rigid slab, so by the reduced mass the stretch of a bond to one of its N, other than H's, can be a quarter or more too low. The film is taken to be this form of the crystal, though it may grow in another, or be amorphous.", "method": "Plane-wave PAW DFT in our DFT code. rev-vdW-DF2 made the structures and vibrations, from starts that learned potentials proposed, and r²SCAN+rVV10, optB88-vdW and RPBE are single points on those structures. optB88-vdW is close kin to rev-vdW-DF2, so their agreement shows little. RPBE has no dispersion, so it binds large fragments too weakly, to the slab and to each other. A star marks what is adsorbed. Energies are electronic, with no zero-point energy unless they say so. PET-MAD ran with D3 dispersion. The slab is Mo72N36, with its lowest 72 atoms held, in a cell of 1.08 nm² by 27.5 Å, with a dipole correction. Its k-mesh is 2×2 shifted for structures and 3×3 shifted for energies, which are extrapolated from a Gaussian smearing of 0.2 eV. Each energy had a search for lower electronic states. rev-vdW-DF2's also tested for a magnet, and the other methods have spin only where it found one. Each layer is the lowest that was found with every copy whole and touching the slab, and with no atom of the slab over about 1.8 Å from its site. It has to repeat with the cell, so an order that doesn't fit is missed. Copies may not come within bonding distance, of about 1.25 single bonds, except by metal, Si or B atoms, or as bare P. Nothing here tests a layer against breaking up, or against a compound of the film.", "known_errors": ["Against 9 binding energies of H, O and small molecules on Ru, Rh and Ir, derived from measurements, the mean absolute error was 0.33 eV (29% of the mean size) in rev-vdW-DF2, 0.49 (43%) in r²SCAN+rVV10, 0.33 (29%) in optB88-vdW and 0.29 (25%) in RPBE. In rev-vdW-DF2, all of them were too strong. RPBE's error is mostly that of NH₃ and two alkanes, which it binds too weakly or not at all. In rev-vdW-DF2, 7 differences between them of over 0.2 eV (0.61 on average) were 25% off, and 100% had the right sign. So rev-vdW-DF2 missed our pass mark (0.2 eV and 25%, with differences under 50% off and 85% right in sign). Trends between faces are barely tested. No measured case had a halogen, a precursor or a large ligand, or was on Mo or a compound.", "Against the 7 densest layers seen in vacuum on Ru and Rh, the mean absolute error was 0.10 of a layer (17% of the mean size) in rev-vdW-DF2, 0.14 (23%) in r²SCAN+rVV10, 0.10 (17%) in optB88-vdW and 0.08 (14%) in RPBE. Ours end where one more molecule binds by under 30 kT, partly at assumed temperatures, and Cl's and Br's were 56% and 31% too dense in rev-vdW-DF2, though slow sticking may limit the measured ones. Against 2 measured falls of binding with coverage on Ru, the mean absolute error was 0.18 eV (41% of the mean size) in rev-vdW-DF2, 0.15 (34%) in r²SCAN+rVV10, 0.18 (40%) in optB88-vdW and 0.07 (16%) in RPBE. So rev-vdW-DF2 met our pass mark (20% in the layers, and 0.2 eV and 50% in the falls). No measured case was of a large ligand, or on Mo or a compound.", "For 42 random fragments and faces, a search twice as long from another seed differed by 0.010 eV a copy on average over 216 counts (4% of their mean change with coverage), and 0.24 at worst, where no atom of the slab had moved by over 0.8 Å. Where one had, it was 0.037 eV a copy on average over 69 counts (11% of their mean change with coverage), and 0.23 at worst.", "In 54 random cases with no spin in the narrower cells, VASP's r²SCAN+rVV10 gave the changes in a copy's mean energy with coverage within 0.011 eV of this program's on average (2.4% of their mean size), and 0.05 eV at worst."], "search": "At each count the learned potential PET-MAD began 64 to 96 relaxations, of ordered and random arrangements and of changes to the lowest. Another learned potential also ranked the lowest, with short anneals. DFT relaxed up to 4 of each count, and a lower one may exist.", "reaction": "2 CH4(g) → CH3C* + 2.5 H2(g)", "how_to_read": "A further copy's energy is the mean for those added since the row before. Structures have z from the clean slab's highest atom, and leave out H. Distances between copies leave out H. Only the last listed copy vibrates, with everything else still, and it needn't be a typical one.", "clean_face_in_rev-vdW-DF2": {"sides_Å": [[12.0, 0.0], [-3.0, 9.0]], "repeats_of_its_smallest_cell": 6, "work_function_eV": 4.15, "highest_atoms_Å": "Mo 4.51 4.50 -2.17; Mo 7.51 1.50 -2.17; Mo -1.49 4.50 -2.17; Mo 1.51 1.50 -2.17; Mo 1.51 7.50 -2.16; Mo 7.51 7.50 -2.17; N 6.01 6.00 -2.27; N 9.01 3.00 -2.27; N 0.01 6.00 -2.27; N 3.01 3.00 -2.27; N 6.01 0.00 -2.26; N 0.01 0.00 -2.27; Mo 7.51 4.50 -2.06; Mo 10.51 1.50 -2.06; Mo 1.51 4.50 -2.06; Mo 4.51 1.50 -2.06; Mo 4.51 7.50 -2.06; Mo -1.49 7.50 -2.06; Mo 6.01 3.00 -0.35; Mo 9.01 0.00 -0.34; Mo 0.01 3.00 -0.35; Mo 3.01 0.00 -0.35; Mo 3.01 6.00 -0.34; Mo 9.01 6.00 -0.34; N 4.51 4.50 0.00; N 7.51 1.50 0.00; N -1.49 4.50 0.00; N 1.51 1.50 0.00; N 1.51 7.50 0.00; N 7.51 7.50 0.00; Mo 6.01 6.00 -0.27; Mo 9.01 3.00 -0.27; Mo 0.01 6.00 -0.27; Mo 3.01 3.00 -0.27; Mo 6.01 0.00 -0.27; Mo 0.01 0.00 -0.27"}, "layers": [{"copies": 1, "per_nm²": 0.9, "each_further_copy_eV": {"rev-vdW-DF2": 0.92, "r²SCAN+rVV10": 1.09, "optB88-vdW": 1.0, "RPBE": 1.79, "range": "0.87 eV, 72% of their mean size (0.17 eV without RPBE)", "signs": "agree"}, "in_rev-vdW-DF2": {"copies_by_their_bonds": {"C to 1 Mo; C to 4 Mo; H to 1 Mo": 1}, "bonds_to_the_slab_Å": {"C–Mo": "2.17 to 2.53", "H–Mo": "2.07"}, "mean_bader_charge_e": -0.94, "work_function_eV": 3.87, "largest_move_of_a_slab_atom_Å": 0.19, "the_last_copy's_wavenumbers_cm-1": "169 189 332 336 454 470 922 957 1003 1291 1388 1483 2266 2920 2976", "structure_Å": "C 7.58 4.57 0.73; C 8.15 5.13 2.02"}}, {"copies": 2, "per_nm²": 1.9, "each_further_copy_eV": {"rev-vdW-DF2": 1.15, "r²SCAN+rVV10": 1.35, "optB88-vdW": 1.16, "RPBE": 1.93, "range": "0.78 eV, 56% of their mean size (0.20 eV without RPBE)", "signs": "agree"}, "mean_of_all_copies_eV": {"rev-vdW-DF2": 1.04, "r²SCAN+rVV10": 1.22, "optB88-vdW": 1.08, "RPBE": 1.86}, "in_rev-vdW-DF2": {"copies_by_their_bonds": {"C to 1 Mo; C to 4 Mo; H to 1 Mo": 1, "C to 4 Mo": 1}, "bonds_to_the_slab_Å": {"C–Mo": "2.17 to 2.54", "H–Mo": "2.06"}, "to_the_nearest_other_copy_Å": "3.67", "mean_bader_charge_e": -0.95, "work_function_eV": 3.66, "largest_move_of_a_slab_atom_Å": 0.27, "the_last_copy_is_bonded": "C to 4 Mo", "the_last_copy's_wavenumbers_cm-1": "113 118 181 307 442 464 935 957 969 1337 1396 1413 2838 2889 2919", "structure_Å": "C 7.60 4.60 0.71; C 8.07 5.07 2.07; C -1.50 7.48 0.75; C -1.29 7.67 2.26"}}, {"copies": 3, "per_nm²": 2.8, "each_further_copy_eV": {"rev-vdW-DF2": 1.25, "r²SCAN+rVV10": 1.43, "optB88-vdW": 1.31, "RPBE": 2.12, "range": "0.87 eV, 57% of their mean size (0.18 eV without RPBE)", "signs": "agree"}, "mean_of_all_copies_eV": {"rev-vdW-DF2": 1.11, "r²SCAN+rVV10": 1.29, "optB88-vdW": 1.15, "RPBE": 1.95}, "in_rev-vdW-DF2": {"copies_by_their_bonds": {"C to 1 Mo; C to 4 Mo; H to 1 Mo": 2, "C to 4 Mo": 1}, "bonds_to_the_slab_Å": {"C–Mo": "2.17 to 2.60", "H–Mo": "2.06 to 2.15"}, "to_the_nearest_other_copy_Å": "3.73 to 4.12", "mean_bader_charge_e": -0.95, "work_function_eV": 3.47, "largest_move_of_a_slab_atom_Å": 0.28, "the_last_copy_is_bonded": "C to 1 Mo; C to 4 Mo; H to 1 Mo", "the_last_copy's_wavenumbers_cm-1": "159 170 292 315 427 482 929 955 992 1317 1382 1455 2425 2899 2949", "structure_Å": "C 7.41 4.40 0.75; C 6.92 3.91 2.09; C 1.53 4.47 0.81; C 1.56 4.43 2.34; C 4.43 1.55 0.62; C 3.95 1.08 1.98"}}, {"copies": 5, "per_nm²": 4.6, "each_further_copy_eV": {"rev-vdW-DF2": 1.46, "r²SCAN+rVV10": 1.62, "optB88-vdW": 1.48, "RPBE": 2.45, "range": "0.99 eV, 56% of their mean size (0.16 eV without RPBE)", "signs": "agree"}, "mean_of_all_copies_eV": {"rev-vdW-DF2": 1.25, "r²SCAN+rVV10": 1.42, "optB88-vdW": 1.28, "RPBE": 2.15}, "in_rev-vdW-DF2": {"copies_by_their_bonds": {"C to 1 Mo; C to 4 Mo; H to 1 Mo": 2, "C to 4 Mo": 2, "C to 1 Mo; C to 5 Mo; H to 1 Mo": 1}, "bonds_to_the_slab_Å": {"C–Mo": "2.17 to 2.62", "H–Mo": "2.07 to 2.13"}, "to_the_nearest_other_copy_Å": "3.61 to 4.15", "mean_bader_charge_e": -1.01, "work_function_eV": 3.09, "largest_move_of_a_slab_atom_Å": 0.25, "the_last_copy_is_bonded": "C to 4 Mo", "the_last_copy's_wavenumbers_cm-1": "127 159 205 312 454 471 944 957 972 1328 1408 1411 2843 2893 2900", "structure_Å": "C 4.47 7.38 0.65; C 4.03 6.89 2.02; C 4.49 1.50 0.12; C 4.28 1.26 1.60; C -1.52 7.35 0.66; C -1.95 6.89 2.04; C 7.50 4.59 0.80; C 7.35 4.51 2.33; C 1.51 4.58 0.79; C 1.35 4.48 2.32"}}, {"copies": 6, "per_nm²": 5.6, "each_further_copy_eV": {"rev-vdW-DF2": 1.77, "r²SCAN+rVV10": 1.86, "optB88-vdW": 1.78, "RPBE": 2.92, "range": "1.15 eV, 55% of their mean size (0.09 eV without RPBE)", "signs": "agree"}, "mean_of_all_copies_eV": {"rev-vdW-DF2": 1.33, "r²SCAN+rVV10": 1.49, "optB88-vdW": 1.37, "RPBE": 2.28}, "in_rev-vdW-DF2": {"copies_by_their_bonds": {"C to 4 Mo": 2, "C to 1 Mo; C to 4 Mo; H to 1 Mo": 2, "C to 1 Mo; C to 5 Mo; H to 1 Mo": 2}, "bonds_to_the_slab_Å": {"C–Mo": "2.15 to 2.63", "H–Mo": "2.10 to 2.15"}, "to_the_nearest_other_copy_Å": "3.60 to 4.17", "mean_bader_charge_e": -1.04, "work_function_eV": 2.88, "largest_move_of_a_slab_atom_Å": 0.25, "the_last_copy_is_bonded": "C to 1 Mo; C to 4 Mo; H to 1 Mo", "the_last_copy's_wavenumbers_cm-1": "169 194 253 306 460 476 926 951 996 1308 1374 1457 2532 2892 2941", "structure_Å": "C 4.51 7.58 0.81; C 4.39 7.48 2.34; C 10.48 1.36 0.64; C 10.04 0.90 2.02; C -1.49 7.58 0.81; C -1.61 7.48 2.34; C 1.50 4.50 0.08; C 1.31 4.27 1.57; C 7.50 4.50 0.08; C 7.31 4.28 1.57; C 4.48 1.36 0.64; C 4.04 0.90 2.02"}}, {"copies": 7, "per_nm²": 6.5, "each_further_copy_eV": {"rev-vdW-DF2": 2.83, "r²SCAN+rVV10": 3.05, "optB88-vdW": 2.8, "RPBE": 3.65, "range": "0.85 eV, 28% of their mean size (0.25 eV without RPBE)", "signs": "agree"}, "mean_of_all_copies_eV": {"rev-vdW-DF2": 1.55, "r²SCAN+rVV10": 1.72, "optB88-vdW": 1.57, "RPBE": 2.47}, "in_rev-vdW-DF2": {"copies_by_their_bonds": {"C to 4 Mo": 3, "C to 1 Mo; C to 5 Mo; H to 1 Mo": 2, "C to 2 Mo; C to 5 Mo; H to 1 Mo": 1, "C to 2 Mo and 1 N": 1}, "bonds_to_the_slab_Å": {"C–Mo": "2.15 to 2.61", "C–N": "1.36", "H–Mo": "2.08 to 2.17"}, "to_the_nearest_other_copy_Å": "2.74 to 3.88", "mean_bader_charge_e": -0.88, "work_function_eV": 3.12, "largest_move_of_a_slab_atom_Å": 0.71, "the_last_copy_is_bonded": "C to 2 Mo and 1 N", "the_last_copy's_wavenumbers_cm-1": "132 164 200 337 401 708 953 1028 1158 1341 1411 1416 2873 2909 2985", "structure_Å": "C 7.45 4.45 0.17; C 7.03 4.29 1.63; C 4.53 7.63 0.82; C 4.61 7.71 2.36; C 4.53 1.44 0.85; C 4.57 1.30 2.38; C 1.55 4.49 0.13; C 1.99 4.37 1.57; C -1.48 7.71 0.19; C -1.55 8.33 1.57; C 10.42 1.44 0.76; C 10.31 1.50 2.29; C -1.52 5.36 1.59; C -1.55 5.13 3.08"}}, {"copies": 8, "per_nm²": 7.4, "each_further_copy_eV": {"rev-vdW-DF2": 2.98, "r²SCAN+rVV10": 3.17, "optB88-vdW": 3.02, "RPBE": 4.11, "range": "1.13 eV, 34% of their mean size (0.19 eV without RPBE)", "signs": "agree"}, "mean_of_all_copies_eV": {"rev-vdW-DF2": 1.73, "r²SCAN+rVV10": 1.9, "optB88-vdW": 1.75, "RPBE": 2.68}, "in_rev-vdW-DF2": {"copies_by_their_bonds": {"C to 4 Mo": 3, "C to 2 Mo and 1 N": 2, "C to 1 Mo; C to 5 Mo; H to 1 Mo": 2, "C to 2 Mo; C to 5 Mo; H to 1 Mo (×2)": 1}, "bonds_to_the_slab_Å": {"C–Mo": "2.16 to 2.61", "C–N": "1.36 to 1.38", "H–Mo": "2.05 to 2.17"}, "to_the_nearest_other_copy_Å": "2.61 to 3.66", "mean_bader_charge_e": -0.75, "work_function_eV": 3.09, "largest_move_of_a_slab_atom_Å": 0.66, "the_last_copy_is_bonded": "C to 4 Mo", "the_last_copy's_wavenumbers_cm-1": "141 186 223 295 395 454 932 954 972 1322 1413 1418 2852 2894 2920", "structure_Å": "C 7.61 2.28 1.28; C 7.64 1.84 2.71; C -1.41 7.58 0.78; C -1.24 7.56 2.31; C 4.47 7.46 0.85; C 4.42 7.40 2.39; C 1.55 4.55 0.13; C 1.91 4.75 1.59; C 7.50 4.61 0.11; C 7.40 5.20 1.51; C 10.46 1.27 0.22; C 10.68 0.63 1.59; C 10.59 3.66 1.55; C 10.53 3.90 3.03; C 4.51 1.39 0.85; C 4.24 1.38 2.37"}}, {"copies": 9, "per_nm²": 8.3, "each_further_copy_eV": {"rev-vdW-DF2": 3.14, "r²SCAN+rVV10": 3.25, "optB88-vdW": 3.26, "RPBE": 4.43, "range": "1.29 eV, 37% of their mean size (0.12 eV without RPBE)", "signs": "agree"}, "mean_of_all_copies_eV": {"rev-vdW-DF2": 1.88, "r²SCAN+rVV10": 2.05, "optB88-vdW": 1.92, "RPBE": 2.87}, "in_rev-vdW-DF2": {"copies_by_their_bonds": {"C to 2 Mo; C to 5 Mo; H to 1 Mo": 3, "C to 2 Mo and 1 N": 3, "C to 4 Mo": 2, "C to 1 Mo; C to 5 Mo; H to 1 Mo": 1}, "bonds_to_the_slab_Å": {"C–Mo": "2.17 to 2.67", "C–N": "1.36 to 1.37", "H–Mo": "2.06 to 2.11"}, "to_the_nearest_other_copy_Å": "2.58 to 3.61", "mean_bader_charge_e": -0.68, "work_function_eV": 2.91, "largest_move_of_a_slab_atom_Å": 0.67, "the_last_copy_is_bonded": "C to 2 Mo and 1 N", "the_last_copy's_wavenumbers_cm-1": "167 179 202 363 411 698 962 1027 1172 1339 1416 1420 2886 2924 2982", "structure_Å": "C 7.49 4.45 0.17; C 7.45 3.91 1.59; C 1.45 4.35 0.14; C 1.47 3.73 1.53; C -1.45 7.72 0.23; C -1.65 8.37 1.59; C 10.49 1.44 0.82; C 10.45 1.39 2.37; C 4.53 5.37 1.59; C 4.39 5.18 3.07; C 4.48 7.72 0.22; C 4.56 8.38 1.58; C 4.50 1.53 0.82; C 4.50 1.61 2.37; C 1.46 6.69 1.23; C 1.44 7.13 2.66; C -1.58 5.33 1.54; C -1.52 5.06 3.01"}}, {"copies": 10, "per_nm²": 9.3, "each_further_copy_eV": {"rev-vdW-DF2": 2.91, "r²SCAN+rVV10": 3.11, "optB88-vdW": 2.98, "RPBE": 4.18, "range": "1.27 eV, 39% of their mean size (0.20 eV without RPBE)", "signs": "agree"}, "mean_of_all_copies_eV": {"rev-vdW-DF2": 1.99, "r²SCAN+rVV10": 2.15, "optB88-vdW": 2.03, "RPBE": 3.0}, "in_rev-vdW-DF2": {"copies_by_their_bonds": {"C to 2 Mo and 1 N": 4, "C to 2 Mo; C to 5 Mo; H to 1 Mo": 3, "C to 4 Mo": 2, "C to 2 Mo; C to 5 Mo; H to 1 Mo (×2)": 1}, "bonds_to_the_slab_Å": {"C–Mo": "2.14 to 2.67", "C–N": "1.37 to 1.39", "H–Mo": "2.05 to 2.15"}, "to_the_nearest_other_copy_Å": "2.63 to 3.53", "mean_bader_charge_e": -0.61, "work_function_eV": 2.89, "largest_move_of_a_slab_atom_Å": 0.71, "the_last_copy_is_bonded": "C to 2 Mo and 1 N", "the_last_copy's_wavenumbers_cm-1": "175 223 237 344 412 695 961 1030 1175 1340 1417 1423 2881 2919 2978", "structure_Å": "C 4.43 7.71 0.15; C 4.51 8.36 1.51; C 1.45 4.30 0.25; C 1.48 3.63 1.62; C 4.49 1.55 0.81; C 4.51 1.64 2.35; C 7.47 4.51 0.21; C 7.47 3.86 1.58; C 8.12 7.35 1.03; C 7.71 7.32 2.48; C -1.44 5.34 1.56; C -1.45 5.16 3.04; C -1.32 7.70 0.17; C -1.36 8.40 1.52; C 10.48 1.46 0.83; C 10.45 1.65 2.36; C 1.47 6.73 1.24; C 1.50 7.12 2.68; C 4.44 5.37 1.60; C 4.35 5.18 3.09"}}, {"copies": 11, "per_nm²": 10.2, "each_further_copy_eV": {"rev-vdW-DF2": 4.81, "r²SCAN+rVV10": 4.93, "optB88-vdW": 4.71, "RPBE": 5.85, "range": "1.14 eV, 22% of their mean size (0.22 eV without RPBE)", "signs": "agree"}, "mean_of_all_copies_eV": {"rev-vdW-DF2": 2.24, "r²SCAN+rVV10": 2.41, "optB88-vdW": 2.27, "RPBE": 3.26}, "in_rev-vdW-DF2": {"copies_by_their_bonds": {"C to 2 Mo and 1 N": 4, "C to 2 Mo; C to 5 Mo; H to 1 Mo (×2)": 2, "C to 4 Mo": 2, "C to 1 Mo; C to 5 Mo; H to 1 Mo": 1, "C to 2 Mo; C to 5 Mo; H to 1 Mo": 1, "C to 1 Mo": 1}, "bonds_to_the_slab_Å": {"C–Mo": "1.78 to 2.63", "C–N": "1.37 to 1.38", "H–Mo": "1.97 to 2.17"}, "to_the_nearest_other_copy_Å": "2.58 to 3.14", "mean_bader_charge_e": -0.59, "work_function_eV": 2.86, "largest_move_of_a_slab_atom_Å": 0.77, "the_last_copy_is_bonded": "C to 1 Mo", "the_last_copy's_wavenumbers_cm-1": "99 154 185 380 446 495 959 962 1241 1328 1395 1403 2870 2908 2925", "structure_Å": "C 4.53 7.70 0.08; C 4.48 8.32 1.45; C 1.53 4.48 0.12; C 1.92 4.77 1.57; C 4.54 1.51 0.84; C 4.54 1.75 2.37; C 7.53 4.49 0.32; C 7.59 3.75 1.65; C 8.08 7.43 1.09; C 7.58 7.30 2.50; C -1.59 5.40 1.53; C -1.53 5.20 3.01; C -1.52 7.79 0.20; C -1.56 8.51 1.54; C 10.29 1.43 0.95; C 10.01 1.46 2.47; C 0.87 7.46 1.15; C 1.20 7.58 2.61; C 4.82 5.39 1.60; C 4.76 5.29 3.10; C 0.48 2.58 2.11; C 0.86 2.30 3.51"}}], "denser_layers": "The search stopped once further copies bound over 3.5 eV more weakly than a lone one on PET-MAD. Beyond 10 in the cell further copies bind over 3.5 eV more weakly than a lone one in rev-vdW-DF2, so those rows are forced packings. A real layer may saturate well before that.", "whether_the_methods_agree_on_further_copies": {"margin_eV": 0.05, "on_each_member's_sign": {"agree": 10, "disagree": 0}, "on_each_pair's_order": {"agree": 44, "disagree": 1}}, "doubts": ["Some of these results are doubtful; see the notes after them."], "notes_on_the_results": {"doubts": ["With 7, 9, 10 in the cell, the vibrating copy is bonded to a light atom of the slab, which is held still. By the reduced mass that can put the bond's stretch a quarter or more too low."]}, "run_times": ["a search for a fragment's layers with the learned potential PET-MAD (163 atoms): 3,860 s on 16 vCPUs (AMD EPYC).", "anneals by molecular dynamics, and relaxations with a learned potential, and not DFT, 10 runs (113 to 163 atoms): 100 to 160 s each on one shared H100.", "relaxations with a learned potential, and not DFT, 10 runs (113 to 163 atoms): 2 to 3 s each on one shared H100.", "rev-vdW-DF2 relaxation of a slab in our DFT code, 40 runs (108 to 163 atoms): 56 to 748 s each on 16 vCPUs (AMD EPYC, Intel Xeon).", "rev-vdW-DF2 single point on a slab in our DFT code, with a search for lower electronic states, 12 runs (108 to 163 atoms): 31 to 1,791 s each on 16 vCPUs (AMD EPYC, Intel Xeon).", "r²SCAN+rVV10 single point on a slab in our DFT code, with a search for lower electronic states, 11 runs (108 to 163 atoms): 187 to 893 s each on 16 vCPUs (AMD EPYC, Intel Xeon).", "optB88-vdW single point on a slab in our DFT code, with a search for lower electronic states, 11 runs (108 to 163 atoms): 95 to 334 s each on 16 vCPUs (AMD EPYC, Intel Xeon).", "RPBE single point on a slab in our DFT code, with a search for lower electronic states, 11 runs (108 to 163 atoms): 67 to 171 s each on 16 vCPUs (AMD EPYC, Intel Xeon).", "rev-vdW-DF2 force constants of an adsorbate by finite differences in our DFT code, 10 runs (113 to 163 atoms): 710 to 2,371 s each on 16 vCPUs (AMD EPYC, Intel Xeon)."]}